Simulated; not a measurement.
{"formula": "Ca5Co2Sc2O12", "space_group": "C2", "property": "relaxed structure and formation energy", "method": {"name": "r²SCAN+U (U = 2.3 eV on Co)", "program": "dft", "known_error": "On oxides and halides with a U in our tests, it missed measured formation enthalpies by 0.03 eV per atom and volumes by 1% on average. Its competing phases and elements may have used any of our builds. Put on one zero, their energies agreed within 0.13 meV per atom in nine of ten, but about one magnetic run in fifty ended in another state."}, "notes": ["A learned potential took the relaxation's first steps, and DFT finished it. No distortion of lower symmetry was looked for, except any that an order of spins or orbitals brings, so the crystal may be unstable against one.", "The hull is built from a list of measured and predicted phases of these elements, in the same method. Most of those were relaxed by a learned potential and then loosely by DFT, which in a few left the potential's cell as it was.", "The energies of the metals with a U, and of O₂, F₂ and Cl₂, each have a shift that is fitted to measured formation enthalpies.", "A label such as Ca1 counts that element's sites, in the structure's order.", "The formation energy is relative to fcc Ca, Co's fitted energy, hcp Sc (ferromagnetic in r²SCAN, unlike the real metal; the moments lower that metal by about 40 meV per Sc atom) and O₂'s fitted energy.", "Its gap is called direct or indirect in the zone of the magnetic cell, which is twice as large as the crystal's primitive cell and folds its bands.", "In our tests on oxides, the gap in r²SCAN with a U missed measured ones by 0.5 eV on average, and was about as often too wide as too narrow.", "r²SCAN+U can choose the wrong magnetic order, or give one to a crystal that really has none."], "caution": "Some of these results are doubtful; see the notes after them.", "structure": {"cell": {"a": 8.919, "b": 9.093, "c": 6.329, "beta": 94.89}, "sites": [["Ca", "2a", 0, 0, 0], ["Ca", "4c", 0.1826, 0.544, 0.6267], ["Ca", "4c", 0.1895, 0.6835, 0.1394], ["Co", "4c", 0.25, 0.3626, 0.2457], ["Sc", "2a", 0, 0.362, 0], ["Sc", "2b", 0, 0.874, 0.5], ["O", "4c", 0.0646, 0.7667, 0.7968], ["O", "4c", 0.0711, 0.4726, 0.2812], ["O", "4c", 0.1334, 0.0262, 0.6765], ["O", "4c", 0.1393, 0.197, 0.1443], ["O", "4c", 0.2144, 0.8009, 0.4672], ["O", "4c", 0.2251, 0.4279, 0.9559]], "relaxed_in": "r²SCAN+U (U = 2.3 eV on Co)", "before_relaxation": {"source": "a calculated one from the Materials Project", "space_group": "P2", "cell": {"a": 6.371, "b": 9.24, "c": 9.098, "beta": 95.5}, "sites": [["Ca", "1a", 0, 0, 0], ["Ca", "1b", 0, 0.4955, 0.5], ["Ca", "2e", 0.1349, 0.3156, 0.1873], ["Ca", "2e", 0.1417, 0.8126, 0.69], ["Ca", "2e", 0.3708, 0.9502, 0.3204], ["Ca", "2e", 0.3747, 0.4575, 0.8191], ["Co", "2e", 0.2427, 0.634, 0.2513], ["Co", "2e", 0.2504, 0.1359, 0.7471], ["Sc", "1a", 0, 0.6378, 0], ["Sc", "1b", 0, 0.1294, 0.5], ["Sc", "1c", 0.5, 0.1315, 0], ["Sc", "1d", 0.5, 0.6213, 0.5], ["O", "2e", 0.0425, 0.0723, 0.271], ["O", "2e", 0.0481, 0.5692, 0.777], ["O", "2e", 0.1389, 0.8011, 0.141], ["O", "2e", 0.1461, 0.2985, 0.6388], ["O", "2e", 0.199, 0.7251, 0.4341], ["O", "2e", 0.2086, 0.2378, 0.9497], ["O", "2e", 0.2756, 0.013, 0.559], ["O", "2e", 0.2811, 0.5286, 0.0739], ["O", "2e", 0.3232, 0.4703, 0.3665], ["O", "2e", 0.3275, 0.9749, 0.8654], ["O", "2e", 0.4684, 0.696, 0.7115], ["O", "2e", 0.4703, 0.1986, 0.2198]]}}, "values": {"formation_energy_eV_per_atom": -2.768, "energy_above_hull_meV_per_atom": 71, "band_gap_eV": 1.9, "gap_is_direct": true, "least_direct_gap_eV": 1.9, "density_g_per_cm3": 3.9, "volume_Å3_per_atom": 12.18, "magnetic_order": "antiferromagnetic", "kind_of_order_is_decided_in_this_method": false, "net_moment_μB_per_formula_unit": 0.0, "dimensions_of_bonding": 3, "is_polar": true, "nearest_neighbours_Å": {"Co–O": 1.86, "Sc–O": 2.05, "Ca–O": 2.32}, "neighbours": {"Ca1 and Ca2": "8 O at 2.32 to 2.63 Å", "Ca3": "8 O at 2.33 to 2.63 Å", "Co": "6 O at 1.86 to 1.92 Å [CoO₆ octahedron, angles 85 to 97°]", "Sc1 and Sc2": "6 O at 2.05 to 2.15 Å [distorted ScO₆ trigonal prism]", "O1 and O6": "1 Co at 1.91 to 1.92 Å, 1 Sc at 2.14 to 2.15 Å and 4 Ca at 2.34 to 2.63 Å", "O2, O3, O4 and O5": "1 Co at 1.86 to 1.91 Å, 1 Sc at 2.05 to 2.11 Å and 3 Ca at 2.32 to 2.63 Å"}, "shortest_distances_of_other_pairs_Å": {"Co–Sc": 2.61, "Ca–Co": 3.02, "Ca–Sc": 3.29, "Ca–Ca": 3.34}, "lowest_mixture_of_other_formulas": [{"formula": "Ca3CoScO6", "space_group": "R-3c", "share_of_atoms": 0.524, "formation_energy_eV_per_atom": -3.005, "structure_is_from": "the Materials Project"}, {"formula": "CaSc2O4", "space_group": "Pnma", "share_of_atoms": 0.167, "formation_energy_eV_per_atom": -3.776, "structure_is_from": "the Materials Project"}, {"formula": "CaCo2O4", "space_group": "Pmmn", "share_of_atoms": 0.167, "formation_energy_eV_per_atom": -1.879, "structure_is_from": "the Materials Project"}, {"formula": "CaO2", "space_group": "C2/c", "share_of_atoms": 0.143, "formation_energy_eV_per_atom": -2.259, "structure_is_from": "OQMD"}], "energy_above_that_mixture_meV_per_atom": 71}, "notes_on_the_results": {"notes": ["The lowest orders that were compared lie within 1 meV per magnetic atom of each other, so in this method the crystal would order only below about 10 K, if at all, unless other pairs of spins couple more strongly.", "The crystal's relaxation began in space group P2 with 42 atoms in the primitive cell, and ended within 0.03 Å of the higher symmetry of space group C2.", "Through its 8 O, Ca1 shares faces with 4 Ca and 2 Co, edges with 2 Ca and 3 Sc, and corners with 4 Ca, 2 Co and 2 Sc. Through its 8 O, Ca2 shares faces with 2 Ca and 2 Co, edges with 4 Ca and 3 Sc, and corners with 4 Ca, 2 Co and 2 Sc. Through its 8 O, Ca3 shares faces with 4 Ca and 2 Co, edges with 3 Ca and 3 Sc, and corners with 2 Ca, 2 Co and 2 Sc. Through its 6 O, Co shares faces with 5 Ca and 2 Sc, and corners with 5 Ca. Through its 6 O, Sc1 shares faces with 2 Co, edges with 7 Ca, and corners with 6 Ca. Through its 6 O, Sc2 shares faces with 2 Co, edges with 8 Ca, and corners with 4 Ca.", "No other structure of this formula was found to lie lower.", "The magnetic order is undecided, since the lowest states are too close to rank with confidence.", "The gap depends on the order: in r²SCAN+U and on the same k-points, another state, with a net moment of 1.0 μB per formula unit, has a gap that is 0.08 eV narrower.", "Occupations of the d shells' natural orbitals, out of 1 for each spin, with U = 2.3 eV on Co: Co, majority 1.00 × 2, 0.99, 0.57, 0.55 and minority 1.00, 0.98, 0.46, 0.39, 0.18.", "The electrons with a U may settle in several states, and this is the lowest that a search found in this cell."]}, "run_times": {"relaxation_and_ground_state": ["The learned potential PET-OMat, first guess at the structure, which DFT may not use (42 atoms): 12 s on 4 vCPUs (AMD EPYC).", "r²SCAN+U single point, 38 runs: from 10 s (42 atoms, 24 k-points, light settings) to 3.4 min (42 atoms, 72 k-points, spin-polarised) on 16 vCPUs, summing to 40 min.", "r²SCAN+U search for the lowest filling of the orbitals, 3 runs (42 atoms, 6 k-points, spin-polarised, light settings): 14 to 40 min each on 4 vCPUs (Intel Xeon), summing to 83 min.", "r²SCAN+U relaxation, 3 runs (42 atoms, 24 k-points, spin-polarised): from 92 s (10 steps) to 2.2 min (9 steps) on 16 vCPUs (AMD EPYC), summing to 5.2 min.", "r²SCAN+U single point with band energies, 3 runs (42 atoms, 72 k-points, spin-polarised): from 72 s (bands at 29 k-points) to 1.7 min (bands at 56 k-points) on 16 vCPUs (AMD EPYC), summing to 4.3 min.", "Together these used 19 vCPU-hours."]}}